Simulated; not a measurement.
{"step": "cyclo[CH(O)CHCH2CHCHCH]* + O* → cyclo[CCH(O)CHCHCHCH2]* + OH*", "face": "Rh(211)", "about": "Part of a network of reactions for the thermal atomic layer deposition of Rh on itself. The slab was cut from the crystal at rev-vdW-DF2's lattice (a = 3.811 Å), and is 8.4 Å thick, with its lowest 50% of atoms held. It has (111) terraces three atoms wide, between (100) steps. In rev-vdW-DF2's tests of this slab with Cl, CO and an adatom, a finer k-mesh than the energies' moved an energy of adsorption by up to 0.02 eV (1.3%), a wider cell (where the site was the same) by 0.006 eV (0.4%), and more held layers by 0.03 eV (1.7%), where the percentages are of those energies' mean size. The clean slab has no moment in rev-vdW-DF2, but r²SCAN+rVV10 has a magnetic state that is 2 meV an atom lower, which isn't used.", "method": "Plane-wave PAW DFT in our DFT code. rev-vdW-DF2 made the structures and vibrations, from starts that learned potentials proposed, and r²SCAN+rVV10, optB88-vdW and RPBE are single points on those structures. optB88-vdW is close kin to rev-vdW-DF2, so their agreement shows little, and RPBE has no dispersion, so it binds large fragments too weakly. A star marks what is adsorbed. Each fragment is alone in its cell on a clean face, where a film that grows is crowded and rough. Energies are electronic, with no zero-point energy unless they say so. The slab is Rh72, with its lowest 36 atoms held, in a cell of 1.07 nm² by 25 Å, with a dipole correction. Its k-mesh is 2×2 shifted for structures and 3×3 for energies, which are extrapolated from a Gaussian smearing of 0.2 eV. Each energy had a search for lower electronic states. rev-vdW-DF2's also tested for a magnet, and the other methods have spin only where it found one. Wavenumbers are with the slab held still, so by the reduced mass the stretch of a bond to one of its atoms is too low, by up to about half where that atom is much the lighter. Reactants and products are each at their lowest found, and apart, from runs that aren't among those timed here. Atoms count as bonded within 1.22 times the sum of their covalent radii plus 0.1 Å, and hollows of different stacking aren't told apart.", "search": "The learned potential PET-MAD began 18 scans and 40 guesses with the bonds half made, and refined the lowest, which it also tried at 24 other places. Another learned potential climbed from 32 copies of the lowest tops. DFT tried 2 of the lowest paths, and a lower one may exist. Moves between sites and conformers are taken to be faster than the step. One calculator jumped between all these structures, which is the likely cause of any warning on its trajectory's energy.", "known_errors": ["Against 15 barriers of small molecules on Ru, Rh, Ir and NiAl, derived from measurements (three are those of functionals that match molecular beams, one of them RPBE), the mean absolute error was 0.41 eV (46% of the mean size) in rev-vdW-DF2, 0.50 (55%) in r²SCAN+rVV10, 0.35 (39%) in optB88-vdW and 0.16 (18%) in RPBE. On average rev-vdW-DF2 put the 7 from the gas 0.56 eV (77%) too low, the 5 splittings on the surface 0.29 eV (31%) too low and the 3 recombinations 0.28 eV (22%) too high. In rev-vdW-DF2, 29 differences between them of over 0.2 eV (0.87 on average) were 58% off, and 86% had the right sign. So rev-vdW-DF2 missed our pass mark (0.2 eV and 25%, with differences under 50% off and 85% right in sign). RPBE met it. Trends between faces are barely tested. No measured case had a halogen, a precursor or a large ligand, or was on Mo or a silicide.", "A random 162 steps were searched again on PET-MAD alone, about three times as hard and from another seed. In rev-vdW-DF2 its top was over 0.1 eV lower (about 14% of a typical barrier) in 24, and that much higher in 11. Only 10 of the lower ones were converged saddles that lead to the products, and those were at most 0.5 eV lower.", "As a test of the program alone, VASP made r²SCAN+rVV10 single points on the same structures for 1099 steps of smaller fragments without spin. Its barriers differed from our DFT code's by a mean 0.004 eV (0.6% of their mean size), and by at most 0.03."], "outcome": "The top is a saddle that was converged on DFT's forces, with a negative curvature along its mode. DFT relaxations from its two sides gave the structures before and after it. Those could stop at 0.05 eV/Å, so either may be a shelf and no true minimum.", "top_above_the_reactants_eV": {"rev-vdW-DF2": 1.07, "r²SCAN+rVV10": 1.11, "optB88-vdW": 1.13, "RPBE": 1.26, "range": "0.19 eV, 17% of their mean size (0.06 eV without RPBE)"}, "reaction_energy_eV": {"rev-vdW-DF2": -0.44, "r²SCAN+rVV10": -0.68, "optB88-vdW": -0.31, "RPBE": 0.13, "range": "0.81 eV, 208% of their mean size (0.37 eV without RPBE)", "signs": "differ, but only by RPBE's"}, "rates": {"about": "By transition-state theory, at kT/h over the highest in free energy of the top and the two sides, with no tunnelling, diffusion or count of equivalent paths. Where two fragments meet, a constant is per site, and is to be multiplied by both coverages. The adsorbate's atoms vibrate harmonically on a rigid slab, with imaginary modes and those under 50 cm⁻¹ raised to that, which understates the entropy of what is loosely bound.", "°C": [200, 300, 400], "forward": {"rev-vdW-DF2_zero_point_change_to_the_top_eV": -0.19, "rev-vdW-DF2_prefactor_over_the_top_at_300_°C_per_s": "5.3e+12", "log10_rate_constant_per_s": {"rev-vdW-DF2": [3.2, 4.9, 6.2], "r²SCAN+rVV10": [2.8, 4.6, 5.9], "optB88-vdW": [2.6, 4.5, 5.7], "RPBE": [1.2, 3.3, 4.8], "range": [2.0, 1.6, 1.4], "range_without_RPBE": [0.6, 0.4, 0.5]}}, "backward": {"rev-vdW-DF2_zero_point_change_to_the_top_eV": -0.16, "rev-vdW-DF2_prefactor_over_the_top_at_300_°C_per_s": "7.8e+12", "log10_rate_constant_per_s": {"rev-vdW-DF2": [-1.5, 1.0, 2.8], "r²SCAN+rVV10": [-4.5, -1.4, 0.7], "optB88-vdW": [-0.7, 1.7, 3.4], "RPBE": [2.5, 4.4, 5.7], "range": [7.0, 5.8, 5.0], "range_without_RPBE": [3.8, 3.1, 2.7]}}}, "in_rev-vdW-DF2": {"apart": {"cyclo[CH(O)CHCH2CHCHCH]*": "O to 1 Rh; C to 1 Rh (×3); C to 2 Rh", "O*": "O to 2 Rh", "OH*": "O to 2 Rh", "cyclo[CCH(O)CHCHCHCH2]*": "O to 2 Rh; C to 2 Rh; C to 1 Rh (×3)"}, "along_the_path": {"before": {"eV_against_the_top_on_the_structures_mesh": -1.12, "parting_C13–H14_Å": 1.1, "forming_H14–O15_Å": 2.48, "bonded": "O to 1 Rh; C to 1 Rh (×3); C to 2 Rh; O to 2 Rh"}, "top": {"eV_against_the_top_on_the_structures_mesh": 0.0, "parting_C13–H14_Å": 1.51, "forming_H14–O15_Å": 1.18, "bonded": "O to 1 Rh; C to 1 Rh (×3); C to 2 Rh; O to 2 Rh"}, "after": {"eV_against_the_top_on_the_structures_mesh": -0.48, "parting_C13–H14_Å": 2.72, "forming_H14–O15_Å": 0.98, "bonded": "O to 1 Rh; C to 1 Rh (×4); O to 2 Rh"}}, "at_the_top": {"bonds_to_the_slab_Å": {"O1–Rh(s)": [1.98], "C4–Rh(s)": [2.1], "C6–Rh(s)": [2.44, 2.49], "C8–Rh(s)": [2.12], "C13–Rh(s)": [1.99], "O15–Rh(s)": [2.01, 2.01]}, "own_bonds_Å": {"O1–C2": 1.4, "C2–C4": 1.55, "C4–C6": 1.44, "C6–C8": 1.44, "C8–C10": 1.53, "C2–C13": 1.53, "C10–C13": 1.51, "H14–O15": 1.18}, "bader_charge_e": -1.14, "bader_charges_e": {"O1": -0.92, "C2": 0.55, "C4": -0.1, "C6": -0.1, "C8": -0.09, "C10": 0.03, "C13": -0.24, "O15": -0.87}, "work_function_eV": {"clean": 5.15, "with_it": 4.66}, "d_band_centre_of_the_bonded_atoms_when_clean_eV": -1.69, "largest_move_of_a_slab_atom_Å": 0.15, "wavenumbers_cm-1": "1473i 88 124 149 247 270 287 318 370 406 421 451 471 490 520 587 651 747 775 811 821 854 876 933 951 998 1010 1027 1063 1096 1137 1151 1185 1209 1245 1272 1318 1374 1396 2777 2819 2846 2988 2995 3067", "structure_Å": "O1 0.00 0.00 1.24; C2 -0.65 1.06 1.89; H3 -0.87 0.71 2.93; C4 0.30 2.29 1.99; H5 1.22 2.07 2.53; C6 -0.25 3.61 2.11; H7 0.39 4.40 2.50; C8 -1.67 3.87 2.03; H9 -2.04 4.74 2.59; C10 -2.59 2.64 2.04; H11 -3.59 2.91 1.63; H12 -2.75 2.32 3.09; C13 -1.95 1.53 1.24; H14 -2.90 0.38 1.13; O15 -3.68 -0.52 1.18; Rh(s) 0.50 0.36 -0.64; Rh(s) 0.84 2.90 0.05; Rh(s) -1.29 4.60 0.07; Rh(s) -1.61 2.06 -0.65; Rh(s) -3.27 -2.15 0.08; Rh(s) -5.37 -0.42 0.09"}}, "run_times": ["a search for a fragment's poses with the learned potential PET-MAD (86 atoms): 724 s on 16 vCPUs (AMD EPYC).", "a search for a step's saddles with the learned potential PET-MAD (87 atoms): 621 s on 16 vCPUs (Intel Xeon).", "rev-vdW-DF2 search for a saddle and its ends in our DFT code, with the learned potential PET-MAD choosing the steps (87 atoms): 1,064 s on 16 vCPUs (AMD EPYC).", "rev-vdW-DF2 relaxation of a slab in our DFT code (72 atoms): 34 s on 16 vCPUs (AMD EPYC).", "rev-vdW-DF2 single point on a slab in our DFT code, with a search for lower electronic states, 3 runs (72 to 87 atoms): 25 to 550 s each on 16 vCPUs (AMD EPYC, Intel Xeon).", "r²SCAN+rVV10 single point on a slab in our DFT code, with a search for lower electronic states, 2 runs (72 to 87 atoms): 122 to 437 s each on 16 vCPUs (AMD EPYC, Intel Xeon).", "optB88-vdW single point on a slab in our DFT code, with a search for lower electronic states, 2 runs (72 to 87 atoms): 38 to 116 s each on 16 vCPUs (AMD EPYC).", "RPBE single point on a slab in our DFT code, with a search for lower electronic states, 2 runs (72 to 87 atoms): 29 to 66 s each on 16 vCPUs (AMD EPYC, Intel Xeon).", "searches for saddles and their ends with a learned potential, and not DFT (87 atoms): 17 s on one shared H100.", "rev-vdW-DF2 force constants of an adsorbate by finite differences in our DFT code, 3 runs (87 atoms): 497 to 606 s each on 16 vCPUs (AMD EPYC)."]}